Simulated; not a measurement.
{"formula": "C5H9ClN6O2", "space_group": "P2_1", "property": "orbital make-up of the electronic states", "method": {"name": "r²SCAN+rVV10, with Löwdin's projections of the states", "program": "our DFT code", "known_error": "In our tests on 61 crystals, our DFT code and VASP agreed within 0.05 eV on a centre and 1 point on a share nine times in ten, but another choice of orbitals often changes a share by 10 to 60% of itself, and typically moves a centre by 0.1 eV, or by 0.3 for an early metal's d and 0.7 for a metal's p."}, "notes": ["Our DFT code projects the states on free atoms' orbitals, made orthogonal by Löwdin's method, and our own script averages over energy, so counts and shares are approximate.", "A shell's centre is the mean energy of the middle 80% of its filled states, over all its element's atoms, and its marks are the means around their 10% and 90% points. Its count includes its share of the bonds, so a formally empty shell has one too.", "Energies are from the valence-band top, and states are counted down to −12 eV. A shell may have gaps between its marks, so its centre is a mean and needn't be a level. Weight in a distant band can pull a mark far out, and the centre too.", "The shares of the highest filled and the lowest empty state are means over any states that are degenerate with them. Those within 0.3 eV can differ, since a flatter band nearby can outweigh that state.", "The rest of the states lies in shells that aren't named, such as most elements' outer s, or in no orbital, as between the atoms.", "The remaining notes are on the crystal's structure and ground state.", "In a crystal of molecules, the gap in r²SCAN+rVV10 was typically 35 to 45% narrower than by G₀W₀ in our tests."], "caution": "Some of these results are doubtful; see the notes after them.", "structure": {"cell": {"a": 5.772, "b": 11.141, "c": 7.783, "beta": 113.3}, "sites": [["C", "2a", 0.0448, 0, 0.4393], ["C", "2a", 0.105, 0.1864, 0.7864], ["C", "2a", 0.201, 0.1082, 0.5095], ["C", "2a", 0.2256, 0.1899, 0.6561], ["C", "2a", 0.3086, 0.5111, 0.0974], ["H", "2a", 0.0691, 0.9666, 0.3158], ["H", "2a", 0.0986, 0.93, 0.5464], ["H", "2a", 0.1492, 0.2584, 0.8897], ["H", "2a", 0.1534, 0.5211, 0.5962], ["H", "2a", 0.1276, 0.6718, 0.0042], ["H", "2a", 0.2144, 0.4032, 0.2668], ["H", "2a", 0.4101, 0.5966, 0.907], ["H", "2a", 0.4714, 0.3548, 0.2155], ["H", "2a", 0.4475, 0.9558, 0.0148], ["O", "2a", 0.3976, 0.1178, 0.2968], ["O", "2a", 0.4726, 0.2583, 0.5327], ["N", "2a", 0.0424, 0.5985, 0.2205], ["N", "2a", 0.1453, 0.5993, 0.0928], ["N", "2a", 0.3498, 0.1483, 0.43], ["N", "2a", 0.3436, 0.419, 0.2116], ["N", "2a", 0.3856, 0.2769, 0.6673], ["N", "2a", 0.4302, 0.5214, 0.985], ["Cl", "2a", 0.1888, 0.7932, 0.8293]], "relaxed_in": "r²SCAN+rVV10", "starting_structure": "a measured one from the Crystallography Open Database"}, "values": {"filled_shells": {"C 2p": {"electrons_per_atom": 2.5, "centre_eV": -5.6, "lower_mark_eV": -9.6, "upper_mark_eV": -1.6}, "H 1s": {"electrons_per_atom": 0.6, "centre_eV": -6.62, "lower_mark_eV": -10.4, "upper_mark_eV": -3.0}, "O 2p": {"electrons_per_atom": 4.1, "centre_eV": -4.5, "lower_mark_eV": -8.8, "upper_mark_eV": -0.7}, "N 2p": {"electrons_per_atom": 3.4, "centre_eV": -5.49, "lower_mark_eV": -10.2, "upper_mark_eV": -0.9}, "Cl 3p": {"electrons_per_atom": 5.7, "centre_eV": -1.03, "lower_mark_eV": -1.9, "upper_mark_eV": -0.7}}, "shares_within_0.3_eV_of_the_valence_band_top_percent": {"N 2p": 46, "O 2p": 31, "C 2p": 16, "Cl 3p": 5, "H 1s": 1, "the rest": 1}, "shares_within_0.3_eV_of_the_conduction_band_bottom_percent": {"N 2p": 58, "C 2p": 27, "O 2p": 12, "the rest": 3}, "shares_of_the_highest_filled_state_percent": {"N 2p": 58, "O 2p": 24, "C 2p": 15, "Cl 3p": 1, "the rest": 1}, "shares_of_the_lowest_empty_state_percent": {"N 2p": 56, "C 2p": 28, "O 2p": 12, "the rest": 3}}, "ground_state": {"method": "r²SCAN+rVV10", "program": "our DFT code", "energy_above_hull_meV_per_atom": 369, "magnetic_order": "none"}, "notes_on_the_results": {"notes": ["What a shell has below the lowest energy that is counted, as in the 2s bands of N, O and F, is left out, so its count can be short. That limit may run through a band here, so the marks and centres of H 1s and N 2p may depend on it."]}, "run_times": {"this_property": ["Our DFT code, r²SCAN+rVV10 single point with density of states (46 atoms, 60 k-points, 400-point k-mesh for the density of states): 2.0 min on 16 vCPUs (AMD EPYC)."]}}